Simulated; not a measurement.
{"material": "amorphous SiO₂/largely crystalline HfO₂ with an oxide layer of 75% B and 25% Ce", "family": "dipole layers between amorphous silica and largely crystalline hafnia", "design": {"dopant": "B", "codopant": "Ce", "share": 25}, "added_cations_1e14_per_cm2": {"B": 5.44, "Ce": 1.81}, "method": "Learned potentials made this structure. NEP89 quenched the two films, and PET-MAD relaxed them, and then, with every mass set to 25 u, melted the middle of the stack at 5000 K, held it at 3200 K for 4.5 ps, cooled it to 1400 K in 9 ps and then to 100 K, and relaxed it. r²SCAN at 500 eV (PAW, Γ point, dipole correction) then relaxed it for up to 12 steps, towards 0.12 eV/Å. Atoms tagged 0 stayed where the potentials put them, and those tagged 2 moved as one body. The undoped stacks' and crystalline oxides' values were calculated beforehand in the DFT code, with the same PAW files. A threshold shift is the vacuum step of a blank, which is the same stack with a layer of HfO₂, less this stack's.", "check_against_measurements": "This method missed its check: for six elements, differences between mean shifts were 0.32 V off, where 0.25 was allowed and predicting no change gives 0.44. That supports a large change's direction, and not its size. The other quantities are unchecked. No measured shift was compared for B. No measured shift was compared for Ce.", "limits": "There is no silicon channel, gate metal or fixed charge, and the layer was put at the interface by hand. The potentials have no explicit long-range electrostatics. PET-MAD's energies favour large dipoles more than r²SCAN's do, so it probably exaggerates differences between layers. The slab's free faces can set its gap. The melt's height is fixed by an assumed volume for each oxide, which the added thickness mostly repeats.", "note": "This is one small glass. Its step scatters from glass to glass by 0.6 to 1.2 V, depending on the layer, so only the mean of many is a prediction. A state's shares are as the DFT code divides it among the atoms, and another division would give other shares.", "zero_of_the_shifts": "The blank only adds HfO₂ to HfO₂, which should shift nothing, yet its vacuum step lies 0.26 ± 0.05 V from that of the stack with no layer, for an unknown cause. So the zero of these shifts is unsure by about that much, and those from the blank were mostly more negative than the measured ones.", "threshold_shift_of_all_cells_V": {"mean": -0.508, "standard_error": 0.073, "cells": 122, "mean_from_the_stack_with_no_layer": -0.241}, "r2SCAN": {"vacuum_step_hafnia_less_silica_eV": -0.297, "slab_gap_eV": 1.094, "highest_filled_state_shares": {"O": 0.95, "Si": 0.0, "Hf": 0.05, "B": 0.0, "Ce": 0.0}, "lowest_empty_state_shares": {"O": 0.03, "Si": 0.0, "Hf": 0.0, "B": 0.0, "Ce": 0.97}, "threshold_shift_V": -1.099, "largest_force_left_eV_per_angstrom": 0.07, "dopants": {"B": {"effective_coordination_number": 2.94, "oxygen_bond_angstrom": 1.372, "share_of_its_oxygens_on_Si": 0.0, "share_of_its_oxygens_on_Hf": 0.8}, "Ce": {"effective_coordination_number": 3.73, "oxygen_bond_angstrom": 2.132, "share_of_its_oxygens_on_Si": 0.14, "share_of_its_oxygens_on_Hf": 0.57}}, "Si_O_Si_bridges": 45, "oxygens_on_one_Si": 5, "O_O_bonds": 0}, "structure_from_the_learned_potentials": {"cell_angstrom": [10.5, 10.5, 29.0], "elements": "O O Si O Si O O O O O Si Si O O O O O O O Si O O Si O O O O O Si O O O O Si O Si O Si O O Si O O O Si O O O Si O Si Si Si Si Si O O O O O O O O O Si Si Si Si O Si O Si O O O Hf O O O O O O O Hf Hf O O O O O Hf Hf O O O O O O Hf Hf O O Hf O Hf O O Hf Hf O Hf Hf O O Hf O Hf O O Hf O O O O O O Hf O Hf O O Hf O O O Hf O Hf Hf O O Hf Hf O B O B B O Ce O B Ce O O O O O O B O B O O O", "tags": "111011001000011111000100110010101011101010011011010000000011000001111111212212121112222111212211112111111221122112221222212122221122111211222112111111111111111111111", "positions_angstrom": [[2.402, 3.795, 12.09], [10.239, 4.686, 9.564], [2.131, 0.594, 9.567], [2.556, 7.418, 8.742], [1.37, 3.35, 13.25], [7.568, 3.479, 12.395], [2.048, 0.667, 7.915], [3.734, 3.728, 5.981], [1.659, 9.557, 9.876], [0.396, 8.59, 7.697], [4.088, 7.032, 8.392], [5.14, 9.681, 6.863], [4.251, 5.845, 7.304], [1.813, 1.881, 13.643], [5.259, 0.056, 12.039], [8.998, 1.899, 10.689], [0.067, 7.355, 9.897], [0.882, 5.786, 11.721], [7.866, 5.01, 7.592], [4.957, 4.532, 6.666], [5.914, 10.472, 8.064], [8.343, 10.424, 9.171], [1.022, 4.642, 8.555], [4.654, 8.32, 7.602], [6.436, 1.307, 10.19], [6.401, 8.976, 10.239], [7.579, 8.41, 7.893], [7.849, 2.363, 8.332], [10.343, 1.624, 11.505], [9.134, 9.117, 5.821], [10.295, 3.233, 12.394], [1.551, 3.405, 7.643], [6.975, 4.139, 9.982], [1.189, 8.236, 9.046], [6.354, 8.649, 15.194], [10.21, 5.949, 10.626], [5.245, 7.884, 12.191], [7.139, 3.821, 8.412], [3.373, 6.209, 11.662], [9.204, 5.132, 5.449], [2.282, 5.151, 11.237], [6.347, 9.361, 5.787], [3.873, 10.435, 6.19], [2.259, 4.887, 9.619], [6.159, 9.192, 11.835], [7.524, 7.031, 5.706], [5.817, 5.367, 11.905], [1.067, 1.546, 10.41], [2.306, 0.413, 6.331], [3.64, 0.983, 10.128], [7.704, 5.474, 6.044], [7.001, 9.549, 8.887], [0.225, 5.644, 5.837], [2.143, 3.384, 6.101], [7.676, 8.526, 6.268], [5.615, 3.677, 7.883], [6.231, 4.824, 5.637], [2.024, 1.841, 5.598], [4.957, 6.692, 9.714], [10.329, 0.547, 12.655], [0.423, 7.21, 5.381], [0.58, 5.734, 7.431], [1.295, 9.807, 5.666], [1.266, 4.502, 5.272], [0.193, 8.676, 6.106], [4.888, 6.566, 11.339], [8.902, 4.355, 12.648], [7.935, 1.406, 9.612], [8.916, 5.619, 11.561], [6.316, 3.899, 11.44], [5.09, 2.82, 11.559], [5.02, 1.28, 10.98], [9.192, 6.858, 21.893], [4.045, 9.212, 15.457], [7.442, 9.611, 23.666], [5.695, 8.322, 23.287], [10.457, 2.911, 19.214], [2.196, 4.338, 21.703], [5.256, 2.69, 18.75], [3.946, 1.928, 23.725], [5.42, 5.584, 17.895], [7.727, 3.912, 17.859], [10.488, 9.512, 17.706], [9.198, 3.079, 23.291], [0.444, 0.494, 22.192], [5.7, 4.33, 21.706], [0.448, 1.928, 23.72], [2.261, 7.061, 16.584], [8.883, 6.534, 18.559], [0.883, 1.822, 16.278], [9.193, 8.323, 23.285], [8.602, 4.485, 16.104], [3.939, 9.612, 23.661], [7.443, 7.17, 23.713], [3.916, 5.308, 19.994], [7.498, 3.154, 20.097], [1.759, 7.586, 19.017], [3.998, 0.215, 20.039], [7.444, 5.739, 22.187], [5.779, 9.531, 19.571], [7.289, 0.397, 20.044], [0.377, 5.343, 20.068], [0.646, 0.548, 14.58], [8.489, 2.592, 15.549], [2.349, 9.433, 19.609], [3.941, 7.172, 23.713], [3.944, 4.367, 23.658], [3.89, 1.342, 17.86], [0.503, 1.037, 18.196], [0.44, 9.613, 23.657], [3.942, 5.741, 22.187], [3.458, 6.619, 18.252], [7.348, 5.788, 20.036], [7.448, 1.926, 23.728], [3.945, 0.494, 22.199], [0.446, 4.369, 23.654], [1.794, 3.96, 19.683], [5.698, 9.581, 21.708], [2.195, 6.86, 21.889], [5.698, 3.076, 23.293], [2.197, 1.608, 21.904], [2.304, 2.271, 18.752], [5.694, 6.854, 21.896], [8.854, 1.269, 17.511], [2.192, 9.584, 21.703], [9.196, 4.333, 21.703], [2.197, 3.08, 23.289], [5.697, 1.605, 21.911], [1.998, 3.725, 16.274], [1.783, 9.466, 14.754], [9.195, 1.609, 21.907], [7.446, 0.491, 22.2], [2.349, 4.833, 17.999], [6.966, 5.956, 16.013], [0.754, 0.214, 20.023], [2.193, 8.324, 23.282], [2.957, 7.394, 14.394], [5.803, 4.392, 19.561], [0.443, 5.743, 22.181], [7.449, 4.367, 23.661], [9.188, 9.584, 21.706], [9.113, 4.408, 19.425], [7.185, 1.773, 18.634], [0.444, 7.173, 23.709], [8.875, 1.395, 16.085], [5.752, 0.3, 17.938], [5.149, 8.431, 15.698], [2.801, 6.482, 15.409], [9.302, 0.364, 15.328], [0.108, 7.566, 17.386], [7.535, 9.026, 12.637], [7.769, 6.913, 19.235], [7.916, 7.562, 14.218], [2.412, 10.428, 17.858], [9.434, 7.583, 15.463], [4.194, 8.253, 19.202], [3.198, 5.208, 15.448], [7.078, 8.044, 19.182], [10.284, 4.808, 16.997], [5.894, 6.237, 16.775], [3.556, 2.499, 16.337], [2.895, 8.708, 14.868], [4.983, 7.318, 16.571], [1.022, 4.197, 14.528], [8.809, 5.073, 14.071]]}, "structure_after_r2SCAN": {"cell_angstrom": [10.5, 10.5, 29.0], "elements": "O O Si O Si O O O O O Si Si O O O O O O O Si O O Si O O O O O Si O O O O Si O Si O Si O O Si O O O Si O O O Si O Si Si Si Si Si O O O O O O O O O Si Si Si Si O Si O Si O O O Hf O O O O O O O Hf Hf O O O O O Hf Hf O O O O O O Hf Hf O O Hf O Hf O O Hf Hf O Hf Hf O O Hf O Hf O O Hf O O O O O O Hf O Hf O O Hf O O O Hf O Hf Hf O O Hf Hf O B O B B O Ce O B Ce O O O O O O B O B O O O", "tags": "111011001000011111000100110010101011101010011011010000000011000001111111212212121112222111212211112111111221122112221222212122221122111211222112111111111111111111111", "positions_angstrom": [[2.415, 3.843, 12.078], [10.234, 4.669, 9.552], [2.124, 0.597, 9.568], [2.556, 7.418, 8.742], [1.383, 3.352, 13.22], [7.556, 3.511, 12.401], [2.048, 0.667, 7.915], [3.734, 3.728, 5.981], [1.651, 9.56, 9.874], [0.396, 8.59, 7.697], [4.088, 7.032, 8.392], [5.14, 9.681, 6.863], [4.251, 5.845, 7.304], [1.826, 1.867, 13.539], [5.244, 0.058, 12.023], [8.988, 1.931, 10.682], [0.061, 7.348, 9.876], [0.853, 5.796, 11.706], [7.866, 5.01, 7.592], [4.957, 4.532, 6.666], [5.914, 10.472, 8.064], [8.336, 10.43, 9.176], [1.022, 4.642, 8.555], [4.654, 8.32, 7.602], [6.424, 1.31, 10.181], [6.403, 8.977, 10.237], [7.579, 8.41, 7.893], [7.849, 2.363, 8.332], [10.338, 1.643, 11.485], [9.134, 9.117, 5.821], [10.296, 3.251, 12.37], [1.551, 3.405, 7.643], [6.961, 4.144, 9.98], [1.189, 8.236, 9.046], [6.434, 8.705, 15.24], [10.189, 5.945, 10.601], [5.236, 7.897, 12.181], [7.139, 3.821, 8.412], [3.334, 6.283, 11.628], [9.204, 5.132, 5.449], [2.268, 5.191, 11.232], [6.347, 9.361, 5.787], [3.873, 10.435, 6.19], [2.249, 4.908, 9.614], [6.147, 9.2, 11.83], [7.524, 7.031, 5.706], [5.77, 5.368, 11.897], [1.056, 1.564, 10.378], [2.306, 0.413, 6.331], [3.633, 0.984, 10.12], [7.704, 5.474, 6.044], [7.001, 9.549, 8.887], [0.225, 5.644, 5.837], [2.143, 3.384, 6.101], [7.676, 8.526, 6.268], [5.615, 3.677, 7.883], [6.231, 4.824, 5.637], [2.024, 1.841, 5.598], [4.962, 6.696, 9.708], [10.32, 0.54, 12.606], [0.423, 7.21, 5.381], [0.58, 5.734, 7.431], [1.295, 9.807, 5.666], [1.266, 4.502, 5.272], [0.193, 8.676, 6.106], [4.868, 6.584, 11.334], [8.901, 4.378, 12.629], [7.926, 1.412, 9.619], [8.891, 5.624, 11.52], [6.302, 3.912, 11.441], [5.083, 2.823, 11.551], [5.01, 1.288, 10.977], [9.261, 6.797, 21.832], [4.095, 9.184, 15.362], [7.512, 9.549, 23.606], [5.764, 8.26, 23.226], [10.523, 2.862, 19.158], [2.266, 4.277, 21.642], [5.324, 2.659, 18.653], [4.015, 1.867, 23.665], [5.508, 5.576, 17.841], [7.783, 3.872, 17.807], [10.568, 9.465, 17.673], [9.268, 3.018, 23.23], [0.513, 0.433, 22.132], [5.769, 4.268, 21.646], [0.517, 1.867, 23.659], [2.333, 7.045, 16.533], [8.922, 6.473, 18.482], [0.933, 1.775, 16.193], [9.262, 8.261, 23.225], [8.652, 4.461, 16.073], [4.009, 9.551, 23.6], [7.513, 7.109, 23.653], [3.968, 5.244, 19.914], [7.548, 3.094, 20.03], [1.842, 7.551, 18.983], [4.07, 0.182, 19.972], [7.513, 5.678, 22.126], [5.842, 9.488, 19.516], [7.35, 0.346, 19.977], [0.444, 5.298, 19.994], [0.694, 0.528, 14.516], [8.582, 2.575, 15.484], [2.429, 9.408, 19.557], [4.011, 7.111, 23.652], [4.013, 4.306, 23.598], [3.961, 1.308, 17.785], [0.566, 1.002, 18.141], [0.509, 9.552, 23.597], [4.012, 5.68, 22.126], [3.534, 6.585, 18.198], [7.41, 5.74, 19.98], [7.517, 1.865, 23.667], [4.014, 0.433, 22.138], [0.515, 4.308, 23.594], [1.874, 3.937, 19.624], [5.767, 9.519, 21.648], [2.264, 6.799, 21.828], [5.768, 3.015, 23.233], [2.266, 1.547, 21.844], [2.356, 2.269, 18.626], [5.763, 6.793, 21.836], [8.913, 1.235, 17.439], [2.261, 9.523, 21.642], [9.266, 4.272, 21.643], [2.266, 3.019, 23.228], [5.766, 1.544, 21.851], [2.066, 3.68, 16.245], [1.841, 9.449, 14.641], [9.264, 1.548, 21.846], [7.515, 0.43, 22.139], [2.392, 4.828, 17.934], [7.055, 5.992, 15.977], [0.832, 0.189, 19.958], [2.262, 8.263, 23.222], [2.989, 7.358, 14.334], [5.877, 4.339, 19.498], [0.512, 5.682, 22.12], [7.518, 4.305, 23.601], [9.257, 9.522, 21.646], [9.187, 4.344, 19.378], [7.238, 1.714, 18.568], [0.514, 7.112, 23.648], [8.941, 1.368, 16.02], [5.808, 0.248, 17.871], [5.2, 8.436, 15.667], [2.851, 6.454, 15.359], [9.344, 0.321, 15.258], [0.202, 7.495, 17.414], [7.518, 9.045, 12.639], [7.814, 6.851, 19.167], [8.017, 7.679, 14.278], [2.483, 10.4, 17.801], [9.564, 7.6, 15.458], [4.261, 8.221, 19.138], [3.238, 5.176, 15.395], [7.124, 7.983, 19.11], [10.33, 4.767, 16.956], [5.971, 6.244, 16.732], [3.616, 2.451, 16.253], [2.938, 8.678, 14.783], [5.038, 7.297, 16.496], [1.048, 4.171, 14.514], [8.853, 5.103, 14.043]]}, "run_times": ["melt and quench of 2 cells with the learned potential PET-MAD, 64 runs (165 atoms): 2,127 to 4,550 s each on 4 vCPUs (AMD EPYC, Intel Xeon).", "r²SCAN relaxation, 126 runs (165 atoms): 375 to 9,217 s each on 16 vCPUs (AMD EPYC, Intel Xeon).", "HSE06 single point, 3 runs (165 atoms): 893 to 955 s each on 16 vCPUs (Intel Xeon).", "r²SCAN relaxation, with no result as it passed its time limit: 21,604 s on 16 vCPUs (Intel Xeon)."]}